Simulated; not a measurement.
{"formula": "HfCuGa2", "space_group": "P4/mmm", "property": "electric field gradients and quadrupole couplings", "method": {"name": "r²SCAN", "program": "dft", "known_error": "In our tests on 74 crystals, 83 quadrupole couplings of various elements lay typically 10% from the measured ones, and within 25% four times in five, though small ones can be far off."}, "notes": ["The gradients are for atoms at rest. Vzz is the tensor's principal value of largest size. A coupling is the size of eQVzz/h, for the isotope's tabulated quadrupole moment Q (Stone, IAEA, INDC(NDS)-0833, 2021).", "Spin–orbit coupling is left out, which can move the gradients at and beside Hf. In our tests it moved some heavy elements' by next to nothing, and Bi's in Bi₂Se₃ by over half."], "caution": "Some of these results are doubtful; see the notes after them.", "values": {"sites": {"Hf": {"Vzz_1e21_V_per_m2": 4.53, "asymmetry": 0.0, "isotope": "177Hf", "quadrupole_coupling_size_MHz": 369, "highest_NQR_line_MHz": 79.2}, "Cu": {"Vzz_1e21_V_per_m2": 2.46, "asymmetry": 0.0, "Vzz_axis": "along c", "isotope": "63Cu", "quadrupole_coupling_size_MHz": 13.1, "highest_NQR_line_MHz": 6.54}, "Ga": {"Vzz_1e21_V_per_m2": 9.09, "asymmetry": 0.42, "isotope": "69Ga", "quadrupole_coupling_size_MHz": 37.6, "highest_NQR_line_MHz": 19.3}}}, "structure": {"cell": {"a": 3.99, "c": 3.924}, "sites": [["Hf", "1a", 0, 0, 0], ["Cu", "1c", 0.5, 0.5, 0], ["Ga", "2e", 0, 0.5, 0.5]], "relaxed_in": "r²SCAN", "starting_structure": "a calculated one from the Open Quantum Materials Database"}, "ground_state": {"method": "r²SCAN", "program": "dft", "energy_above_hull_meV_per_atom": 7, "magnetic_order": "none"}, "notes_on_the_results": {"notes": ["By Löwdin's projections, Cu's d orbitals hold 9.68 electrons, and dxy + dx²−y² − (dxz + dyz)/2 − dz² is −0.03, with z along the axis of Vzz. These counts move charge from anions to cations, so they compare only between sites with like neighbours, and to about 0.03 electron. A positive imbalance makes Vzz more positive, but uneven p orbitals, which aren't counted, often outweigh it.", "At Hf and Ga, a coarser mesh of k-points may change the gradient by up to a quarter, or by 0.04 × 10²¹ V/m² where it is small."]}, "run_times": {"this_property": ["r²SCAN single point with electric field gradients (4 atoms, 15,680 k-points): 19 s on 16 vCPUs (AMD EPYC).", "r²SCAN single point with electric field gradients (4 atoms, 6,300 k-points): 37 s on 4 vCPUs (AMD EPYC).", "r²SCAN single point (4 atoms, 3,380 k-points): 30 s on 4 vCPUs (AMD EPYC).", "Together these used 9.5 vCPU-minutes."]}}